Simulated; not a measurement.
{"formula": "Ag2Zn2Sn", "space_group": "P4/mbm", "property": "Mössbauer parameters", "of": {"nucleus": "119Sn"}, "method": {"name": "r²SCAN", "program": "dft", "known_error": "In our tests its isomer shifts missed 27 measured ones by 0.12 mm/s on average, and its splittings were typically a quarter off, and too large for tin(II)."}, "notes": ["The parameters are for atoms at rest. Velocities are for the γ ray of 23.87 keV. The splitting has the sign of eQVzz, for the excited level's tabulated quadrupole moment Q of −132 mb (Stone, IAEA, INDC(NDS)-0833, 2021).", "The isomer shift is against CaSnO₃ or SnO₂, from the density at the nucleus by a straight line that is fitted to the measured shifts of 27 sites. How well it ranks similar crystals hasn't been tested.", "Spin–orbit coupling is left out, which can move the gradients at and beside Sn. In our tests it moved some heavy elements' by next to nothing, and Bi's in Bi₂Se₃ by over half.", "The remaining notes are on the crystal's structure and ground state.", "r²SCAN puts grey tin, the reference for Sn, about 0.1 eV per atom too far below white tin, the metal (against the real difference in Mehl et al., arXiv:2010.07168). So a metal's formation energy can be about 0.1 eV too high for each Sn atom, as our fit to measured intermetallics also finds, with a wide scatter. That changes its energy above the hull only where elemental Sn is a competing phase."], "structure": {"cell": {"a": 7.904, "c": 2.911}, "sites": [["Ag", "4g", 0.1753, 0.6753, 0], ["Zn", "4h", 0.3807, 0.8807, 0.5], ["Sn", "2b", 0, 0, 0.5]], "relaxed_in": "r²SCAN", "starting_structure": "a calculated one from the Alexandria database"}, "values": {"sites": {"Sn": {"isomer_shift_mm_per_s": 2.87, "quadrupole_splitting_mm_per_s": 0.78, "Vzz_1e21_V_per_m2": -9.45, "asymmetry": 0, "Vzz_axis": "along c (towards a neighbouring Sn)"}}}, "ground_state": {"method": "r²SCAN", "program": "dft", "energy_above_hull_meV_per_atom": 138, "magnetic_order": "none"}, "notes_on_the_results": {"notes": ["By Löwdin's projections, Sn's valence shell holds 1.72 s and 2.97 p electrons, of which the p orbital along the axis of Vzz holds 0.87 electrons, and the two across it 1.05 each on average. These counts move charge from anions to cations, so they compare only between sites with like neighbours, and to about 0.03 electron. In our tests an imbalance of under 0.2 electron followed the gradient poorly. In a few test crystals an s electron was worth about +3.6 mm/s of shift, and a p electron −0.4."]}, "run_times": {"this_property": ["r²SCAN single point with electric field gradients (10 atoms, 2,160 k-points): 11 s on 16 vCPUs (AMD EPYC).", "r²SCAN single point with electric field gradients (10 atoms, 960 k-points): 46 s on 4 vCPUs (Intel Xeon).", "r²SCAN single point (10 atoms, 500 k-points): 16 s on 4 vCPUs (AMD EPYC).", "Together these used 7.1 vCPU-minutes."]}}